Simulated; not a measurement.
{"formula": "ScTa4B6", "space_group": "Cmmm", "property": "surface energy and work function", "of": {"face": "(0 0 1)", "terminations": ["Ta2B4, with ScTa2B2 at 1.66 Å beneath it as cut", "ScTa2B2, with Ta2B4 at 1.66 Å beneath it as cut"]}, "method": {"name": "r²SCAN on a slab", "program": "dft", "known_error": "In our r²SCAN tests, work functions were 0.2 eV too low on average and up to 0.7 (37 faces of 16 crystals), and five elements' mean surface energies within 21% of measurement; compounds' are untested."}, "notes": ["The surface stress is rough: in our test on one face of a metal, it went from 0.8 to 1.9 N/m with the mesh and the thickness.", "The cut breaks 33.5 Ta–B (2.38 to 2.44 Å), 22.4 Ta–Ta (2.92 to 3.33 Å), 16.8 Sc–B (2.46 to 2.52 Å) and 2.8 Sc–Sc (3.33 Å) bonds per nm², for the two new faces together.", "The slab's two sides differ, so its energy and stress are their means, and any pair of numbers is in the order of the terminations.", "The slab is bare and stoichiometric. A learned potential (PET-OMat) chose its cut and starting positions, from which r²SCAN relaxed it, with its middle held. A reconstruction may have been missed, and no other thickness was tried.", "The values leave out spin–orbit coupling."], "structure": {"cell": {"a": 3.139, "b": 22.796, "c": 3.327}, "sites": [["Sc", "2a", 0, 0, 0], ["Ta", "4i", 0, 0.3849, 0], ["Ta", "4j", 0, 0.1946, 0.5], ["B", "4i", 0, 0.2731, 0], ["B", "4j", 0, 0.0828, 0.5], ["B", "4j", 0, 0.4598, 0.5]], "relaxed_in": "r²SCAN", "starting_structure": "a calculated one, made by putting other elements into a structure from the Materials Project or the Crystallography Open Database and relaxing it with the learned potential PET-OMat", "slab": {"atoms": 44, "thickness_A": 13.3, "surface_cell": {"a": 3.14, "b": 11.51, "gamma": 97.8}}}, "values": {"mean_surface_energy_J_per_m2": 4.24, "work_function_eV": [4.51, 4.22], "mean_tensile_surface_stress_averaged_over_directions_N_per_m": 2.0, "outer_atoms_move_out_from_slab_middle_A": [{"Ta": -0.1, "B": {"least": -0.13, "greatest": 0.0}}, {"Sc": 0.14, "Ta": -0.1, "B": -0.15}]}, "ground_state": {"method": "r²SCAN", "program": "dft", "energy_above_hull_meV_per_atom": 0, "magnetic_order": "none"}, "notes_on_the_results": {"notes": ["Another cut of this face gives 4.08 J/m²."]}, "run_times": {"this_property": ["The learned potential PET-OMat, first guess at the structure, which DFT may not use (11 atoms): 9 s on 4 vCPUs (AMD EPYC).", "The learned potential PET-OMat, screening and relaxations of candidate slabs, 4 runs (at most 112 atoms): from 27 s (1 face) to 3.6 min (15 faces) on 16 vCPUs (Intel Xeon), summing to 5.8 min.", "r²SCAN relaxation in a fixed cell, 6 runs (cell with vacuum): from 7 s (11 atoms, 132 k-points, 5 steps) to 1.7 min (88 atoms, 24 k-points, 6 steps) on 16 vCPUs (AMD EPYC), summing to 6.1 min.", "r²SCAN single point (11 atoms, 306 k-points, cell with vacuum): 55 s on 4 vCPUs (Intel Xeon).", "r²SCAN single point, 9 runs: from 17 s (11 atoms, 1,836 k-points) to 1.7 min (88 atoms, 54 k-points, cell with vacuum) on 16 vCPUs, summing to 7.7 min.", "Together these used 5.3 vCPU-hours.", "These runs were for 6 cuts of its faces together."]}}